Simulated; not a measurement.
{"formula": "Ta", "space_group": "Im-3m", "property": "the elastic constants, and the bulk, shear and Young's moduli", "method": {"name": "small strains, starting from the crystal as relaxed in revPBE+D3", "program": "our DFT code", "run_in": "revPBE+D3", "as_run": ["Our DFT code strained the relaxed crystal, in revPBE+D3."], "in_general": "The cell is strained slightly along each independent direction, its atoms are relaxed, and the elastic constants are read from the stresses, in the ground state's own method and magnetic order. The moduli are Hill's means for a dense polycrystal at 0 K. They say how a perfect crystal gives at first, and nothing of when it yields or breaks. Our DFT code, VASP or ABINIT gives the forces and stresses, and our own scripts fit the constants to them. Outside our DFT code they also relax the atoms, and they correct VASP's stress for its cutoff."}, "notes": ["Our DFT code strained the relaxed crystal, in revPBE+D3."], "values": {"bulk_modulus_in_GPa": 210, "shear_modulus_in_GPa": 75, "Young's_modulus_in_GPa": 202}, "structure": {"cell": {"a": 3.274}, "sites": [["Ta", "2a", 0, 0, 0]], "relaxed_in": "revPBE+D3", "starting_structure": "a measured one from the Crystallography Open Database"}, "notes_on_the_results": {"notes": ["Elastic constants in GPa (atoms relaxed under strains of about 2%): C₁₁ = 290, C₁₂ = 170, C₄₄ = 87.5.", "A polycrystal, by Hill's mean: bulk modulus 210 GPa, shear modulus 75.3 GPa, Young's modulus 202 GPa, Poisson's ratio 0.34."]}, "run_times": {"this_calculation": ["Our DFT code, revPBE+D3 relaxation in a fixed cell for the elastic constants, 2 runs (1 atom, 29×29×29 k-mesh, 1 step): 6 to 9 s each on 4 vCPUs (AMD EPYC)."]}}